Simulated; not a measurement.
{"formula": "Hf2PdZn6", "space_group": "P-3m1", "property": "orbital make-up of the electronic states", "method": {"name": "r²SCAN, with Löwdin's projections of the states", "program": "our DFT code", "known_error": "In our tests on 61 crystals, our DFT code and VASP agreed within 0.05 eV on a centre and 1 point on a share nine times in ten, but another choice of orbitals often changes a share by 10 to 60% of itself, and typically moves a centre by 0.1 eV, or by 0.3 for an early metal's d and 0.7 for a metal's p."}, "notes": ["Our DFT code projects the states on free atoms' orbitals, made orthogonal by Löwdin's method, and our own script averages over energy, so counts and shares are approximate.", "A shell's centre is the mean energy of the middle 80% of its filled states, over all its element's atoms, and its marks are the means around their 10% and 90% points. Its count includes its share of the bonds, so a formally empty shell has one too.", "In our tests against measurement (in arXiv:1505.05245 and arXiv:2007.11150), r²SCAN put the d states of Zn and Cd 1.6 to 3.2 eV too high.", "Energies are from the Fermi level, and states are counted down to −12 eV, or −17 for Hf 5d and Zn 3d. A shell may have gaps between its marks, so its centre is a mean and needn't be a level. Weight in a distant band can pull a mark far out, and the centre too.", "Densities of states are of both spins, and are converged to about 5%, except beside narrow peaks and in dips. Those at the Fermi level are averaged over about 0.1 eV, so beside a steep edge they take in its tail.", "The rest of the states lies in shells that aren't named, such as most elements' outer s, or in no orbital, as between the atoms. Most metals' empty p shells aren't projected on, so their neighbours' counts and shares take in part of that weight.", "These states are calculated without spin–orbit coupling, which would split Hf 5d."], "values": {"filled_shells": {"Hf 5d": {"electrons_per_atom": 3.6, "centre_eV": -1.96, "lower_mark_eV": -6.1, "upper_mark_eV": -0.2}, "Pd 4d": {"electrons_per_atom": 9.4, "centre_eV": -3.65, "lower_mark_eV": -5.6, "upper_mark_eV": -2.3}, "Zn 3d": {"electrons_per_atom": 9.9, "centre_eV": -7.59, "lower_mark_eV": -8.1, "upper_mark_eV": -7.0}}, "states_at_the_fermi_level_per_eV_per_atom": 0.53, "mean_states_per_eV_per_atom_in_ranges_from_the_fermi_level": {"−1.5 to 0 eV": 0.5, "−0.3 to 0 eV": 0.54, "0 to 0.3 eV": 0.56, "0 to 1.5 eV": 0.41}, "shares_at_the_fermi_level_percent": {"Hf 5d": 57, "Pd 4d": 8, "Zn 3d": 2, "the rest": 33}, "states_at_the_fermi_level_per_eV_per_atom_of_its_element": {"Hf 5d": 1.35, "Pd 4d": 0.37, "Zn 3d": 0.015}}, "structure": {"cell": {"a": 5.427, "c": 5.552}, "sites": [["Hf", "2d", "1/3", "2/3", 0.1356], ["Pd", "1a", 0, 0, 0], ["Zn", "6i", 0.1791, 0.8209, 0.6696]], "relaxed_in": "r²SCAN", "starting_structure": "a calculated one from the Alexandria database"}, "ground_state": {"method": "r²SCAN", "program": "our DFT code", "energy_above_hull_meV_per_atom": 84, "magnetic_order": "none"}, "notes_on_the_results": {"notes": ["Within 1.5 eV of the Fermi level the density of states, per eV and atom and averaged over about 0.1 eV, is highest (0.61) at −0.70 eV. Within 1.5 eV of the Fermi level it is lowest (0.21) at +1.35 eV."]}, "run_times": {"this_property": ["Our DFT code, r²SCAN single point with density of states (9 atoms, 448 k-points, 2,352-point k-mesh for the density of states): 24 s on 16 vCPUs (Intel Xeon)."]}}